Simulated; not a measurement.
{"formula": "Sr3Pt3Zn", "space_group": "Cmcm", "property": "relaxed structure and formation energy", "method": {"name": "r²SCAN", "program": "our DFT code", "known_error": "On alloys and other crystals with few anions or none in our tests, it missed measured formation enthalpies by 0.05 eV per atom and volumes by 1.5% on average. Its competing phases and elements may have used any of our builds. Put on one zero, their energies agreed within 0.13 meV per atom in nine of ten, but about one magnetic run in fifty ended in another state."}, "notes": ["A learned potential took the relaxation's first steps, and DFT finished it. No distortion of lower symmetry was looked for, except any that an order of spins or orbitals brings, so the crystal may be unstable against one.", "The values with spin–orbit coupling rest on a further run, with no atom moved. All the others leave it out. In our tests on six compounds, our DFT code and VASP differed by 0.01 eV per atom on average in the coupling's effect on the formation energy.", "The hull is built from a list of measured and predicted phases of these elements, in the same method. Most of those were relaxed by a learned potential and then loosely by DFT, which in a few left the potential's cell as it was.", "In our tests the cohesive energies of 22 transition metals missed by 0.4 eV per atom on average, and a compound carries its elements' errors in proportion.", "The states at the Fermi level are averaged over about 0.1 eV.", "A label such as Sr1 counts that element's sites, in the structure's order.", "The formation energy is relative to fcc Sr (ferromagnetic in r²SCAN, unlike the real metal; the moments lower that metal by about 8 meV per Sr atom), fcc Pt and hcp Zn.", "Our list of phases has no other structure of this formula, so none was compared."], "values": {"formation_energy_eV_per_atom": -0.853, "energy_above_hull_meV_per_atom": 4, "cohesive_energy_eV_per_atom": 4.27, "band_gap_eV": 0.0, "states_at_fermi_level_per_eV_per_atom": 0.4, "unenhanced_sommerfeld_coefficient_mJ_per_K2_per_mol_of_atoms": 0.94, "density_g_per_cm3": 8.85, "volume_Å3_per_atom": 24.49, "magnetic_order": "none", "formation_energy_with_spin_orbit_eV_per_atom": -0.818, "band_gap_with_spin_orbit_eV": 0.0, "states_at_fermi_level_with_spin_orbit_per_eV_per_atom": 0.41, "dimensions_of_bonding": 3, "is_polar": false, "nearest_neighbours_Å": {"Pt–Zn": 2.61, "Pt–Pt": 2.75, "Sr–Pt": 3.06}, "neighbours": {"Sr1": "7 Pt (2 at 3.06 and 5 at 3.34 Å), 2 Zn at 3.58 Å and 6 Sr (2 at 3.72 and 4 at 3.84 Å)", "Sr2": "6 Pt at 3.13 to 3.20 Å, 3 Zn (1 at 3.43 and 2 at 3.57 Å) and 5 Sr (1 at 3.72, 2 at 3.79 and 2 at 3.84 Å)", "Pt1": "2 Pt at 2.75 Å (122° apart) and 7 Sr (2 at 3.06, 4 at 3.16 and 1 at 3.34 Å)", "Pt2": "2 Zn at 2.61 Å, 2 Pt at 2.75 and 2.85 Å and 6 Sr at 3.13 to 3.34 Å", "Zn": "4 Pt at 2.61 Å and 8 Sr (2 at 3.43, 4 at 3.57 and 2 at 3.58 Å) [icosahedron]"}, "lowest_mixture_of_other_formulas": [{"formula": "Sr2Pt2Zn", "space_group": "Immm", "share_of_atoms": 0.714, "formation_energy_eV_per_atom": -0.839, "structure_is_by_analogy": true}, {"formula": "SrPt", "space_group": "P6_3/mmc", "share_of_atoms": 0.286, "formation_energy_eV_per_atom": -0.902, "structure_is_by_analogy": true}], "energy_above_that_mixture_meV_per_atom": 4}, "structure": {"cell": {"a": 4.371, "b": 10.954, "c": 14.32}, "sites": [["Sr", "4c", 0, -0.0005, 0.25], ["Sr", "8f", 0, 0.2818, 0.1051], ["Pt", "4c", 0, 0.6945, 0.25], ["Pt", "8f", 0, 0.4279, 0.5826], ["Zn", "4a", 0, 0, 0]], "relaxed_in": "r²SCAN", "before_relaxation": {"source": "a calculated one from the Alexandria database", "space_group": "Cmcm", "cell": {"a": 4.405, "b": 11.025, "c": 14.439}, "sites": [["Sr", "4c", 0, 0.0005, 0.25], ["Sr", "8f", 0, 0.283, 0.1051], ["Pt", "4c", 0, 0.6971, 0.25], ["Pt", "8f", 0, 0.427, 0.5834], ["Zn", "4a", 0, 0, 0]]}}, "notes_on_the_results": {"notes": ["The relaxed crystal is itself among the listed phases, one from Alexandria.", "No lower state came from starting with parallel spins."]}, "run_times": {"relaxation_and_ground_state": ["The learned potential PET-MAD, first guess at the structure, which DFT may not use (14 atoms): 14 s on 4 vCPUs (AMD EPYC).", "Our DFT code, r²SCAN single point, 4 runs (14 atoms): from 14 s (96 k-points, light settings) to 27 s (96 k-points, spin-polarised, light settings) on 4 vCPUs (AMD EPYC), summing to 86 s.", "Our DFT code, r²SCAN single point (14 atoms, 288 k-points): 13 s on 16 vCPUs (AMD EPYC).", "Our DFT code, r²SCAN relaxation, 2 runs (14 atoms): 15 s (120 k-points, 5 steps) and 21 s (288 k-points, 4 steps) on 16 vCPUs (AMD EPYC).", "Our DFT code, r²SCAN single point with band energies (14 atoms, 180 k-points, bands at 150 k-points): 25 s on 16 vCPUs (AMD EPYC).", "Our DFT code, r²SCAN single point with density of states (14 atoms, 54 k-points, 432-point k-mesh for the density of states): 18 s on 16 vCPUs (AMD EPYC).", "Our DFT code, r²SCAN+SOC single point with density of states (14 atoms, 54 k-points, 432-point k-mesh for the density of states): 53 s on 16 vCPUs (AMD EPYC).", "Together these used 45 vCPU-minutes."]}}